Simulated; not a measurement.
{"formula": "Sr3MgNb2O9", "space_group": "P-3m1", "property": "lattice thermal conductivity", "of": {"temperature_K": 300}, "method": {"name": "harmonic phonons by finite displacements in r²SCAN", "program": "Our DFT code for the forces and phonopy 4.13 for the interpolation, with our own scripts for the force constants and sums", "known_error": "In our tests of r²SCAN, 11 of 136 crystals with a measured structure had an imaginary mode, and in 7 crystals whose lowest mode was at 20i to 73i cm⁻¹, VASP's lay within 9 cm⁻¹ of it."}, "notes": ["The remaining notes are on the crystal's structure and ground state.", "In a wide-gap oxide of Ti, V, Nb, Ta, Mo or W, the gap in r²SCAN is typically 0 to 15% below the measured edge of absorption, by our tests."], "caution": "Some of these results are doubtful; see the notes after them.", "structure": {"cell": {"a": 5.66, "c": 6.948}, "sites": [["Sr", "1a", 0, 0, 0], ["Sr", "2d", "1/3", "2/3", 0.3323], ["Mg", "1b", 0, 0, 0.5], ["Nb", "2d", "1/3", "2/3", 0.8189], ["O", "3e", 0.5, 0, 0], ["O", "6i", 0.169, 0.831, 0.6717]], "relaxed_in": "r²SCAN", "starting_structure": "a calculated one, made by putting other elements into a structure from the Materials Project or the Crystallography Open Database and relaxing it with the learned potential PET-OMat"}, "values": {"conductivity_W_per_m_K": null}, "ground_state": {"method": "r²SCAN", "program": "our DFT code", "energy_above_hull_meV_per_atom": 11, "magnetic_order": "none"}, "notes_on_the_results": {"notes": ["No conductivity was calculated, since the Boltzmann equation needs every phonon to be real.", "There are imaginary modes at 3 of the 4 wavevectors that were calculated. The lowest calculated mode is 134i cm⁻¹ at A. It has 100% of its kinetic energy on O. O moves furthest. So the crystal would distort at 0 K, unless zero-point motion prevents it. Heat can make such a structure stable, which harmonic phonons can't show.", "The remaining notes are on the crystal's structure and ground state.", "The crystal lies 11 meV per atom above another structure of this formula, one from our own calculations in space group P-3c1."]}, "run_times": {"this_property": ["Our DFT code, r²SCAN single point (15 atoms, 144 k-points): 12 s on 4 vCPUs (AMD EPYC).", "Our DFT code, r²SCAN single point, 52 runs: from 9 s (15 atoms, 144 k-points) to 26 s (30 atoms, 72 k-points) on 16 vCPUs (AMD EPYC), summing to 16 min.", "Our DFT code, r²SCAN DFPT permittivity and Born charges with their ground state (15 atoms, 4×4×4 k-mesh, further k-points of its own for the field's response): 13 s on 16 vCPUs (AMD EPYC).", "phonopy, phonon spectrum and thermal properties from given force constants (15 atoms): 5 s on 4 vCPUs (AMD EPYC).", "phonopy, phonon density of states from given force constants (15 atoms): 3 s on 4 vCPUs (AMD EPYC).", "Together these used 4.4 vCPU-hours."]}}